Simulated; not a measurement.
{"defect": "a vacancy of O", "place": "1.9 Å into the amorphous Al₂O₃ from interface 1, amorphous HfO₂ under amorphous Al₂O₃", "stack": "amorphous HfO₂ on amorphous Al₂O₃", "series": ["the O vacancy in a stack of amorphous HfO₂ on amorphous Al₂O₃, by its depth at interface 1, amorphous HfO₂ under amorphous Al₂O₃"], "model": "The clean cell has 250 atoms and is 11.0 × 11.0 Å in the plane. It repeats 12 Å of amorphous HfO₂ and 11 Å of amorphous Al₂O₃, with no vacuum. The periodic stack has 12 Å of amorphous HfO₂ and 11 Å of amorphous Al₂O₃, with two abrupt interfaces and no hydrogen. Both glasses were melted and quenched together, with walls to keep their cations from mixing, on the learned potential NEP89, and then annealed on the learned potential PET-MAD, while a restraint kept the layers from polarising along the normal. This one was chosen from 8 that r²SCAN relaxed, by their energies, gaps, built-in fields and odd coordinations. r²SCAN aged it by keeping whichever of 210 local disturbances lowered it, and relaxed its atoms and its period at a fixed area. It is one model of many possible local structures.", "method": "Plane-wave PAW DFT in our DFT code, with waves that fade out about a cutoff of 510 eV and end at 561, the one k-point (¼, ¼, ¼) and 0.01 eV of Gaussian smearing. The meta-GGA r²SCAN and the screened hybrid HSE06 each relaxed all the atoms, at a fixed lattice. The learned potential PET-MAD, which knows no charge, relaxed 54 starts near this site and proposed 20 forms. Rough neutral single points, and then the relaxed states' orbitals, suggested which charges could be stable with the Fermi level between about -0.2 and 5.6 eV on HSE06's scale below. No charge past ±4 was tried, nor past ±2 in a cell that differs from the clean one only by an O atom or an added H. r²SCAN relaxed the likeliest forms, and some that were built by rule, with the charge +2, +1 or 0. In each charge that it held, it also relaxed any new form among the lowest two that another learned potential found from those forms and 32 or more distortions. That search had two rounds, whose starts and forms are counted together, repeats included. The second had more and other distortions, and handed up to twice as many forms to r²SCAN. HSE06 relaxed the lowest of them and further starts, with the charge +2, +1 or 0. Each charge's lowest state was then solved again, in every functional, with a free spin and a search for lower electronic states. A charge counts only if it stays at the defect. Its periodic images are removed by this study's own solution of Komsa and Pasquarello's model, with a Gaussian charge and a fitted dipole between layers of calculated permittivity, lined up at the far atoms. As a check, HSE06 relaxed each state again in a cell of twice the area, without that search. A layer's band edges are calculated apart, in the same functional on a k-mesh, and lined up by the potential at its inner atoms. They are the bulk material's, and lack a thin layer's confinement, though a monolayer's are those of the lone sheet. A crystal's have r²SCAN's shift from spin–orbit coupling, which nothing else has, and a glass's lie in the tails of its bands. No energy has vibrations or temperature.", "known_errors": "Against 10 measured levels of dangling bonds at Si and SiC under SiO₂, HSE06 was 0.58 eV off on average (28% of the gap). That failed our check, as it did no better between like cases than predicting no change. On Si its +1/0 levels were on average 0.31 eV too low (28%), and its 0/−1 levels 0.13 eV too high (12%). On SiC those of a C adatom over a second-layer C, which may not be the measured centre, were 2.01 eV too high (62%). Against 46 measured levels of main-group defects in bulk crystals, placed in the middle of such stacks' channels, HSE06 gave a value for 43, and was 0.13 eV off on average (7% of the gap). That missed our marks, but beat predicting no change between like cases. Against 24 measured levels of transition metals placed likewise, HSE06 was 0.18 eV off on average (13% of the gap). That passed our check. Against 9 measured levels in insulators, which are less surely assigned, HSE06 gave a value for 7, and was 0.54 eV off on average (8% of the insulator's calculated gap), mostly too low. That missed our marks, but beat predicting no change between like cases. Against 36 measured valence offsets at insulators, HSE06 was 0.73 eV off on average (36% of their size), mostly too low. That missed our marks, but beat predicting no change between like cases. HSE06's isotropic hyperfine couplings were a median of 22% from 9 measured ones. That missed our marks, but beat predicting no change between like cases. This stack's HSE06 barrier for electrons from amorphous HfO₂ into amorphous Al₂O₃, as a mean over its interfaces, is 0.35 eV (126%) under the difference of their measured barriers on Si, and has the opposite sign, so which side's band edge is the higher is probably wrong here. A 4×4 k-mesh moved r²SCAN's formation energies of seven defects by up to 0.03 eV (about 1%) in a stack on Si that is 12 Å wide, and a Si vacancy's by 0.18 eV (about 5%) in one of 11 Å. The search for forms had one round unless the method says two, and it can miss a lower one, above all in a glass. After one round, a harder search put some charge over 0.1 eV lower in r²SCAN in 18 of 70 random defects, by 0.55 eV on average (19% of those formation energies) and up to 1.3. After two, a third round did so in 8 of 50 others, by 0.47 eV on average (23% of those formation energies) and up to 1.0. A state with fewer than two unpaired electrons had our DFT code's light search for lower electronic states, and its standard one lowered none of 180 such states. In 139 defects, VASP's r²SCAN levels on the same structures differed by 0.02 eV on average (0.8% of the first layer's HSE06 gap).", "notes": ["A cell of twice the area moves HSE06's energy of charge +2 by +0.16 eV, so the values aren't converged to better than that.", "No vacancy was annealed. An ionic glass can close up around an ionised one, so charge +2 may reach lower forms, which would raise its levels. In two bulk cells of amorphous IGZO, anneals gained 0.5 to 0.9 eV, though much of that may have been the glass's own ageing.", "In HSE06 the conduction band of amorphous Al₂O₃ reaches into the gap of amorphous HfO₂, to 5.36 eV, so a level or a Fermi level over that lies in that band."], "conventions": "Edges, levels and orbitals count from each functional's own valence edge of amorphous HfO₂, where that layer comes nearest to the defect. A formation energy has the Fermi level there, and exchanges atoms with O₂ molecules. Atoms keep their numbers in the clean stack. The near atoms' places count from the defect's centre, with z across the layers. Each is at its periodic image nearest that, so a bond may cross the cell's edge. An IAO charge is an atom's charge in our DFT code's intrinsic atomic orbitals. A distortion includes any shift of whole layers against each other, which so small a cell can exaggerate.", "the_site_in_the_clean_stack_in_HSE06": {"atoms": [{"atom": "O228", "bonds_angstrom": ["Al 1.747", "Al 1.793", "Al 1.801"], "bond_angles_degrees": [95.8, 129.3, 134.7], "iao_charge": -0.92}], "distances_between_its_neighbours_angstrom": [2.67, 3.2, 3.27]}, "band_edges_eV": {"HSE06": {"amorphous HfO₂": {"valence": 0.0, "conduction": 5.55}, "amorphous Al₂O₃": {"valence": -0.08, "conduction": 5.36}}, "HISS": {"amorphous HfO₂": {"valence": 0.0, "conduction": 6.36}, "amorphous Al₂O₃": {"valence": -0.16, "conduction": 6.35}}, "TASK": {"amorphous HfO₂": {"valence": 0.0, "conduction": 5.32}, "amorphous Al₂O₃": {"valence": -0.02, "conduction": 6.1}}, "r²SCAN": {"amorphous HfO₂": {"valence": 0.0, "conduction": 4.44}, "amorphous Al₂O₃": {"valence": -0.02, "conduction": 4.35}}}, "lowest held charges as the Fermi level rises through the gap of amorphous HfO₂": {"HSE06": ["+2", "0"], "HISS": ["+2", "0"], "TASK": ["+2", "0"], "r²SCAN": ["+2", "0"]}, "charge_transition_levels": [{"charges": "+2/+1", "eV": {"HSE06": 4.32, "HISS": 4.95, "TASK": 3.85, "r²SCAN": 3.45}, "against amorphous HfO₂": {"in the gap": ["HSE06", "HISS", "TASK", "r²SCAN"]}, "in_HSE06": {"both_charges_can_be_the_lowest": false, "mass_weighted_distortion_angstrom_root_u": 12.8, "note": "The two charges differ in their bonds, so the distortion and any relaxation energy include that rebonding, which may have a barrier.", "from the edges of amorphous HfO₂, eV": {"over_valence": 4.32, "under_conduction": 1.24}, "from the edges of amorphous Al₂O₃, eV": {"over_valence": 4.39, "under_conduction": 1.04}, "at the fixed atoms of charge +1": {"vertical_level_eV": 1.18, "relaxation_energy_eV": 3.14}, "eV in a cell of twice the area": 4.18}}, {"charges": "+2/0", "eV": {"HSE06": 3.89, "HISS": 4.54, "TASK": 3.56, "r²SCAN": 3.12}, "against amorphous HfO₂": {"in the gap": ["HSE06", "HISS", "TASK", "r²SCAN"]}, "in_HSE06": {"both_charges_can_be_the_lowest": true, "mass_weighted_distortion_angstrom_root_u": 13.7, "note": "The two charges differ in their bonds, so the distortion and any relaxation energy include that rebonding, which may have a barrier.", "from the edges of amorphous HfO₂, eV": {"over_valence": 3.89, "under_conduction": 1.67}, "from the edges of amorphous Al₂O₃, eV": {"over_valence": 3.96, "under_conduction": 1.47}, "eV in a cell of twice the area": 3.8}}, {"charges": "+1/0", "eV": {"HSE06": 3.45, "HISS": 4.14, "TASK": 3.27, "r²SCAN": 2.8}, "against amorphous HfO₂": {"in the gap": ["HSE06", "HISS", "TASK", "r²SCAN"]}, "in_HSE06": {"both_charges_can_be_the_lowest": false, "mass_weighted_distortion_angstrom_root_u": 2.7, "note": "The two charges differ in their bonds, so the distortion and any relaxation energy include that rebonding, which may have a barrier.", "from the edges of amorphous HfO₂, eV": {"over_valence": 3.45, "under_conduction": 2.1}, "from the edges of amorphous Al₂O₃, eV": {"over_valence": 3.53, "under_conduction": 1.91}, "at the fixed atoms of charge +1": {"vertical_level_eV": 5.05, "relaxation_energy_eV": 1.6}, "at the fixed atoms of charge 0": {"vertical_level_eV": 1.78, "relaxation_energy_eV": 1.67}, "eV in a cell of twice the area": 3.43}}], "U = E(q+1) + E(q−1) − 2E(q), in eV, by q": {"+1": {"HSE06": -0.86, "HISS": -0.81, "TASK": -0.58, "r²SCAN": -0.65}}, "charge_states": [{"charge": "+2", "formation_energy_eV": {"HSE06": -1.81, "HISS": -2.63, "r²SCAN": -0.01}, "in_HSE06": {"net_spin_moment_mu_B": 0, "atoms": [{"atom": "Al140", "bonds_angstrom": {"O116": 1.741, "O63": 1.761, "O223": 1.828, "O78": 1.875}, "bond_angles_degrees": [94.5, 97.8, 110.4, 112.1, 115.9, 122.0], "iao_charge": 1.36, "iao_charge_in_the_clean_stack": 1.38}, {"atom": "Al124", "bonds_angstrom": {"O220": 1.79, "O88": 1.877, "O176": 1.917, "O232": 1.926, "O95": 2.111}, "iao_charge": 1.32, "iao_charge_in_the_clean_stack": 1.31}, {"atom": "Al131", "bonds_angstrom": {"O82": 1.722, "O88": 1.757, "O247": 1.769, "O118": 1.827}, "bond_angles_degrees": [93.1, 107.5, 107.9, 109.5, 119.1, 120.1], "iao_charge": 1.24, "iao_charge_in_the_clean_stack": 1.29}, {"atom": "O55", "bonds_angstrom": {"Al171": 1.796, "Al160": 1.799, "Al128": 1.818}, "bond_angles_degrees": [92.1, 99.5, 139.2], "iao_charge": -0.89, "iao_charge_in_the_clean_stack": -0.89}, {"atom": "Al125", "bonds_angstrom": {"O248": 1.733, "O209": 1.817, "O195": 1.829, "O71": 1.842}, "bond_angles_degrees": [83.4, 96.9, 105.6, 114.2, 120.2, 128.6], "iao_charge": 1.35, "iao_charge_in_the_clean_stack": 1.31}, {"atom": "Al138", "bonds_angstrom": {"O205": 1.759, "O67": 1.763, "O223": 1.805, "O76": 1.833}, "bond_angles_degrees": [83.7, 91.9, 100.7, 120.4, 126.0, 131.8], "iao_charge": 1.35, "iao_charge_in_the_clean_stack": 1.32}, {"atom": "O183", "bonds_angstrom": {"Al165": 1.784, "Al160": 1.815, "Al147": 1.901}, "bond_angles_degrees": [94.5, 109.6, 150.2], "iao_charge": -0.88, "iao_charge_in_the_clean_stack": -0.86}, {"atom": "Al160", "bonds_angstrom": {"O45": 1.777, "O55": 1.799, "O183": 1.815, "O200": 1.818, "O63": 1.851}, "iao_charge": 1.31, "iao_charge_in_the_clean_stack": 1.3}], "distances_across_the_defect_angstrom": {"Al124–Al131": 3.42, "Al140–Al124": 4.62, "Al140–Al131": 5.3}, "new_bonds_angstrom": {"O55–Al160": 1.8, "O95–Al124": 2.11, "O115–Al126": 2.07, "O118–Al131": 1.83, "Al140–O223": 1.83}, "broken_bonds_angstrom": {"O55–Al125": 2.58, "Al138–O183": 2.84, "Al160–O223": 2.89}, "largest_move_of_a_host_atom_angstrom": {"within 5 Å": 1.08, "beyond": 0.89}, "included_correction_for_periodic_images_eV": 0.26, "near_atoms_angstrom": {"Al124": [2.26, -0.09, 0.11], "O88": [1.69, -0.15, -1.68], "O116": [-2.14, 1.1, 0.67], "O176": [1.84, 0.63, 1.84], "O244": [-0.23, -2.45, -1.09], "O220": [1.95, -1.82, 0.43], "O247": [-0.34, 1.88, -1.93], "O191": [0.19, 2.61, 0.84], "Al131": [0.43, 0.49, -2.71], "Al140": [-1.95, 0.0, 2.0], "O78": [-1.58, -1.82, 1.73], "Al134": [0.93, 2.73, -0.88], "Al168": [-1.08, -2.96, 0.4], "O232": [2.65, 1.75, -0.32], "O63": [-0.63, 0.35, 3.11], "O82": [-0.84, -0.54, -3.27], "Al152": [-1.65, 2.79, 1.12], "Al128": [1.12, -0.09, 3.3], "O95": [4.01, -0.62, 1.17], "Al165": [-1.06, -2.35, 3.43], "O118": [1.57, 0.78, -4.11], "O195": [0.76, 2.59, 3.68], "O223": [-3.25, 0.2, 3.26], "Al160": [-0.89, 0.18, 4.93], "O55": [0.9, 0.23, 5.08], "O205": [-4.66, -1.52, 1.99], "O183": [-1.75, -1.41, 4.79], "Al138": [-4.36, -1.16, 3.68], "O45": [-1.34, 1.85, 5.36], "O76": [-3.9, -2.93, 3.77], "Al125": [1.5, 2.73, 5.34], "Al171": [2.24, -0.77, 5.73], "O200": [-1.08, -0.11, 6.72], "O248": [3.17, 2.32, 5.59], "Al147": [-2.49, -1.34, 6.54], "O209": [1.11, 4.48, 5.62], "O71": [0.69, 2.51, 6.98], "O67": [-5.44, -1.04, 5.07]}}, "change of HSE06's formation energy in a cell of twice the area, eV": 0.16, "higher_forms_without_the_electronic_search": {"HSE06": [{"eV_higher": 0.2, "net_spin_moment_mu_B": 0, "new_bonds_angstrom": {"O118–Al131": 1.82, "Al124–O245": 1.91, "Al133–O232": 2.21, "Al140–O205": 1.82}, "broken_bonds_angstrom": {"Al159–O245": 2.58, "Al169–O205": 3.34}}], "r²SCAN": [{"eV_higher": 0.14, "net_spin_moment_mu_B": 0, "new_bonds_angstrom": {"O118–Al131": 1.82, "Al124–O245": 1.92, "Al133–O232": 2.22, "Al140–O205": 1.83}, "broken_bonds_angstrom": {"Al159–O245": 2.6, "Al169–O205": 3.37}}, {"eV_higher": 0.19, "net_spin_moment_mu_B": 0, "new_bonds_angstrom": {"O118–Al131": 1.82, "Al140–O205": 1.83}, "broken_bonds_angstrom": {"Al169–O205": 3.34}}]}}, {"charge": "+1", "formation_energy_eV": {"HSE06": 2.5, "HISS": 2.32, "r²SCAN": 3.44}, "in_HSE06": {"net_spin_moment_mu_B": 1, "atoms": [{"atom": "Al140", "bonds_angstrom": {"O116": 1.725, "O78": 1.803, "O63": 1.83}, "bond_angles_degrees": [91.8, 115.6, 129.8], "iao_charge": 1.16, "iao_charge_in_the_clean_stack": 1.38}, {"atom": "Al124", "bonds_angstrom": {"O220": 1.779, "O88": 1.866, "O232": 1.936, "O176": 1.959}, "bond_angles_degrees": [83.4, 84.3, 96.7, 97.2, 148.2, 166.1], "iao_charge": 1.13, "iao_charge_in_the_clean_stack": 1.31}, {"atom": "Al131", "bonds_angstrom": {"O82": 1.72, "O88": 1.741, "O247": 1.769, "O118": 1.817}, "bond_angles_degrees": [93.0, 107.9, 109.3, 110.0, 116.5, 120.1], "iao_charge": 1.23, "iao_charge_in_the_clean_stack": 1.29}], "distances_across_the_defect_angstrom": {"Al140–Al124": 3.01, "Al124–Al131": 3.23, "Al140–Al131": 4.31}, "new_bonds_angstrom": {"O118–Al131": 1.82}, "largest_move_of_a_host_atom_angstrom": {"within 5 Å": 1.16, "beyond": 0.25}, "hirshfeld_spins": {"Al140": 0.34, "Al124": 0.27, "O176": 0.06}, "hyperfine_couplings_MHz": [{"atom": "Al140", "isotope": "Al-27", "isotropic": 509.8, "principal_values": [481.9, 482.1, 565.3]}, {"atom": "Al124", "isotope": "Al-27", "isotropic": 280.8, "principal_values": [260.3, 260.9, 321.2]}, {"atom": "O176", "isotope": "O-17", "isotropic": -54.5, "principal_values": [-70.3, -46.7, -46.5]}, {"atom": "O78", "isotope": "O-17", "isotropic": -38.6, "principal_values": [-51.1, -32.5, -32.2]}], "localised_orbitals": [{"eV": 1.93, "spin": "up", "filling": 1.0, "share_on_the_near_atoms": 0.93, "largest_shares": {"Al140": 0.33, "Al124": 0.25, "O176": 0.07, "O78": 0.05}}, {"eV": 4.7, "spin": "down", "filling": 0.0, "share_on_the_near_atoms": 0.86, "largest_shares": {"Al140": 0.29, "Al124": 0.22, "O176": 0.06, "O78": 0.05}}], "included_correction_for_periodic_images_eV": 0.03, "near_atoms_angstrom": {"Al140": [-1.03, 0.09, 1.26], "Al124": [1.74, -0.02, 0.09], "O88": [1.6, -0.18, -1.76], "O116": [-2.07, 1.27, 0.56], "O78": [-1.26, -1.69, 1.45], "O220": [2.01, -1.74, 0.43], "O176": [1.84, 0.62, 1.94], "O247": [-0.36, 1.9, -1.95], "O244": [-0.13, -2.49, -1.17], "O191": [0.21, 2.65, 0.87], "Al131": [0.38, 0.53, -2.79], "Al134": [0.9, 2.73, -0.88], "O232": [2.49, 1.72, -0.31], "O63": [-0.7, 0.29, 3.05], "Al168": [-0.96, -3.03, 0.33], "O82": [-0.88, -0.52, -3.32], "Al152": [-1.66, 2.95, 1.16], "O118": [1.56, 0.82, -4.14]}}, "change of HSE06's formation energy in a cell of twice the area, eV": 0.03, "higher_forms_without_the_electronic_search": {"r²SCAN": [{"eV_higher": 0.57, "net_spin_moment_mu_B": 1, "new_bonds_angstrom": {"O118–Al131": 1.82, "Al140–O205": 1.85}, "broken_bonds_angstrom": {"Al128–O241": 2.42, "Al169–O205": 3.35}}]}}, {"charge": "0", "formation_energy_eV": {"HSE06": 5.96, "HISS": 6.45, "r²SCAN": 6.24}, "in_HSE06": {"net_spin_moment_mu_B": 0, "atoms": [{"atom": "Al140", "bonds_angstrom": {"O116": 1.775, "O78": 1.883, "O63": 1.961, "Al124": 2.6}, "bond_angles_degrees": [85.8, 102.7, 107.0, 107.1, 121.6, 125.8], "iao_charge": 0.93, "iao_charge_in_the_clean_stack": 1.38}, {"atom": "Al124", "bonds_angstrom": {"O220": 1.805, "O88": 1.916, "O232": 2.096, "O176": 2.11, "Al140": 2.6}, "iao_charge": 0.89, "iao_charge_in_the_clean_stack": 1.31}, {"atom": "Al131", "bonds_angstrom": {"O82": 1.724, "O88": 1.736, "O247": 1.769, "O118": 1.824}, "bond_angles_degrees": [92.4, 107.8, 109.7, 111.5, 116.1, 119.2], "iao_charge": 1.23, "iao_charge_in_the_clean_stack": 1.29}], "distances_across_the_defect_angstrom": {"Al140–Al124": 2.6, "Al124–Al131": 3.15, "Al140–Al131": 4.12}, "new_bonds_angstrom": {"O118–Al131": 1.82, "Al124–Al140": 2.6}, "largest_move_of_a_host_atom_angstrom": {"within 5 Å": 1.16, "beyond": 0.17}, "localised_orbitals": [{"eV": 2.48, "spin": "both", "filling": 1.0, "share_on_the_near_atoms": 0.93, "largest_shares": {"Al140": 0.32, "Al124": 0.29, "O176": 0.06}}], "included_correction_for_periodic_images_eV": -0.02, "near_atoms_angstrom": {"Al140": [-0.92, 0.05, 1.09], "Al124": [1.48, -0.08, 0.1], "O88": [1.62, -0.2, -1.81], "O116": [-2.08, 1.28, 0.55], "O78": [-1.31, -1.75, 1.46], "O220": [2.03, -1.77, 0.42], "O247": [-0.37, 1.9, -1.98], "O244": [-0.12, -2.53, -1.17], "O176": [1.89, 0.66, 2.03], "Al131": [0.38, 0.52, -2.79], "O191": [0.19, 2.74, 0.89], "Al134": [0.9, 2.71, -0.87], "O232": [2.44, 1.75, -0.3], "O63": [-0.73, 0.26, 3.03], "Al168": [-0.95, -3.06, 0.33], "O82": [-0.88, -0.53, -3.32], "Al152": [-1.67, 2.94, 1.18], "O118": [1.54, 0.82, -4.17]}}, "change of HSE06's formation energy in a cell of twice the area, eV": 0.0, "higher_forms_without_the_electronic_search": {"r²SCAN": [{"eV_higher": 0.38, "net_spin_moment_mu_B": 0}]}}], "to_add_to_HSE06's_formation_energies_eV": {"with O from amorphous Al₂O₃ that is in equilibrium with the element Al": -5.0}, "agreement_of_the_functionals": {"formation_energies_of_one_sign": "3 of 3"}, "run_times": ["r²SCAN relaxation in our DFT code, 13 runs (249 to 250 atoms): 68 to 831 s each on 16 vCPUs (AMD EPYC, Intel Xeon).", "search of the defect's forms with the learned potential PET-MAD, 2 runs (249 atoms): 336 to 417 s each on 16 vCPUs (AMD EPYC, Intel Xeon).", "r²SCAN single point with a search for lower states in our DFT code, 4 runs (249 to 250 atoms): 232 to 1,304 s each on 16 vCPUs (AMD EPYC, AMD EPYC 9755, Intel Xeon).", "r²SCAN rough single points on the proposed forms in our DFT code, 6 runs (249 atoms): 68 to 209 s each on 16 vCPUs (AMD EPYC, Intel Xeon).", "r²SCAN relaxation in our DFT code, 2 runs (249 atoms): 14 to 15 s each on one H100.", "relaxations with a learned potential, and not DFT, 6 runs (249 atoms): 8 to 33 s each on one shared H100.", "HSE06 relaxation in our DFT code, 4 runs (249 to 250 atoms): 439 to 649 s each on 16 vCPUs (AMD EPYC, Intel Xeon).", "HSE06 single point with a search for lower states in our DFT code (250 atoms): 50 s on one H200.", "HSE06 relaxation in our DFT code (249 atoms): 515 s on 32 vCPUs (Intel Xeon).", "HSE06 single point with a search for lower states in our DFT code, 6 runs (249 atoms): 1,270 to 3,138 s each on 32 vCPUs (AMD EPYC, AMD EPYC 9755, Intel Xeon).", "HISS single point with a search for lower states in our DFT code, 3 runs (249 atoms): 1,005 to 1,414 s each on 32 vCPUs (AMD EPYC).", "HISS single point with a search for lower states in our DFT code (250 atoms): 88 s on one H200.", "TASK single point with a search for lower states in our DFT code, 4 runs (249 to 250 atoms): 205 to 541 s each on 16 vCPUs (AMD EPYC, Intel Xeon).", "HSE06 relaxation in our DFT code (500 atoms): 27 s on one H200.", "HSE06 relaxation in our DFT code, 3 runs (499 atoms): 49 to 96 s each on one H100."]}